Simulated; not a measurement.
{"formula": "Ni3S", "space_group": "C2", "property": "orbital make-up of the electronic states", "method": {"name": "r²SCAN, with Löwdin's projections of the states", "program": "our DFT code", "known_error": "In our tests on 61 crystals, our DFT code and VASP agreed within 0.05 eV on a centre and 1 point on a share nine times in ten, but another choice of orbitals often changes a share by 10 to 60% of itself, and typically moves a centre by 0.1 eV, or by 0.3 for an early metal's d and 0.7 for a metal's p."}, "notes": ["Our DFT code projects the states on free atoms' orbitals, made orthogonal by Löwdin's method, and our own script averages over energy, so counts and shares are approximate.", "A shell's centre is the mean energy of the middle 80% of its filled states, over all its element's atoms, and its marks are the means around their 10% and 90% points. Its count includes its share of the bonds, so a formally empty shell has one too.", "Energies are from the Fermi level, and states are counted down to −12 eV, or −17 for S 3p. A shell may have gaps between its marks, so its centre is a mean and needn't be a level. Weight in a distant band can pull a mark far out, and the centre too.", "Densities of states are of both spins, and are converged to about 5%, except beside narrow peaks and in dips. Those at the Fermi level are averaged over about 0.1 eV, so beside a steep edge they take in its tail.", "The rest of the states lies in shells that aren't named, such as most elements' outer s, or in no orbital, as between the atoms. Most metals' empty p shells aren't projected on, so their neighbours' counts and shares take in part of that weight."], "caution": "The crystal's structure or ground state is in some doubt; see the notes after the results.", "values": {"filled_shells": {"Ni 3d": {"electrons_per_atom": 8.9, "centre_eV": -1.95, "lower_mark_eV": -3.9, "upper_mark_eV": -0.5}, "S 3p": {"electrons_per_atom": 4.5, "centre_eV": -6.86, "lower_mark_eV": -8.4, "upper_mark_eV": -3.2}}, "states_at_the_fermi_level_per_eV_per_atom": 0.76, "mean_states_per_eV_per_atom_in_ranges_from_the_fermi_level": {"−1.5 to 0 eV": 1.85, "−0.3 to 0 eV": 1.2, "0 to 0.3 eV": 0.56, "0 to 1.5 eV": 0.39}, "shares_at_the_fermi_level_percent": {"Ni 3d": 85, "S 3p": 9, "the rest": 6}, "states_at_the_fermi_level_per_eV_per_atom_of_its_element": {"Ni 3d": 0.87, "S 3p": 0.27}}, "structure": {"cell": {"a": 7.258, "b": 4.097, "c": 6.403, "beta": 100.84}, "sites": [["Ni", "4c", 0.0323, 0, 0.1926], ["Ni", "4c", 0.1614, 0.5287, 0.9914], ["Ni", "4c", 0.184, 0.76, 0.5793], ["S", "4c", 0.1958, 0.2589, 0.7103]], "relaxed_in": "r²SCAN", "starting_structure": "a calculated one from the Alexandria database"}, "ground_state": {"method": "r²SCAN", "program": "our DFT code", "energy_above_hull_meV_per_atom": 120, "magnetic_order": "ferromagnetic", "kind_of_order_is_decided_in_this_method": false}, "notes_on_the_results": {"notes": ["Within 1.5 eV of the Fermi level the density of states, per eV and atom and averaged over about 0.1 eV, is highest (2.55) at −1.05 eV. Within 1.5 eV of the Fermi level it is lowest (0.14) at +1.20 eV.", "The remaining notes are on the crystal's structure and ground state.", "The magnetic order is undecided, since the lowest states are too close to rank with confidence. DFT often gives a metal weak moments that the real one lacks, so this one's may not be real."]}, "run_times": {"this_property": ["Our DFT code, r²SCAN single point with density of states (8 atoms, 600 k-points, 3,971-point k-mesh for the density of states, spin-polarised): 8.2 min on 16 vCPUs (Intel Xeon)."]}}